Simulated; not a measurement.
{"formula": "Sr2Pd4AuGa3", "space_group": "P-4m2", "property": "Bader charges", "method": {"name": "r²SCAN, with Bader's analysis of the density", "program": "our DFT code", "known_error": "In our tests on over 100 crystals, our DFT code's and VASP's mean charges of an element differed by 0.01 e in the median, and by about 0.3 e at most, in perchlorates, where our DFT code's match a calculation with all the electrons."}, "notes": ["A Bader charge is not an oxidation state: in a salt it's usually smaller, and in an alloy it also counts how the atoms share the space.", "Our own script averages the atoms' charges, and gives any maximum of the density on a bond between two like atoms of a non-metal or metalloid to those atoms.", "Electrons between the atoms, as in an electride, count as an atom's unless the density has a maximum there.", "The values leave out spin–orbit coupling."], "values": {"mean_charges_e": {"Sr": 1.43, "Pd": -0.75, "Au": -0.62, "Ga": 0.24}, "mean_basin_volumes_Å3": {"Sr": 18.4, "Pd": 22.7, "Au": 23.9, "Ga": 17.1}}, "structure": {"cell": {"a": 4.417, "c": 10.388}, "sites": [["Sr", "2g", 0, 0.5, 0.2516], ["Pd", "1a", 0, 0, 0], ["Pd", "1b", 0.5, 0.5, 0], ["Pd", "2g", 0, 0.5, 0.6458], ["Au", "1c", 0.5, 0.5, 0.5], ["Ga", "1d", 0, 0, 0.5], ["Ga", "2g", 0, 0.5, 0.8831]], "relaxed_in": "r²SCAN", "starting_structure": "a calculated one from the Alexandria database"}, "ground_state": {"method": "r²SCAN", "program": "our DFT code", "energy_above_hull_meV_per_atom": 99, "magnetic_order": "none"}, "run_times": {"this_property": ["Our DFT code, r²SCAN single point with Bader charges (10 atoms, 432 k-points): 49 s on 4 vCPUs (Intel Xeon)."]}}